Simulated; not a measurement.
{"formula": "Ti2VSe4", "space_group": "Cm", "property": "refractive index and optical absorption", "method": {"name": "r²SCAN by independent particles, moved to HSE06's gap, without excitons, local fields, phonons or spin–orbit coupling", "program": "dft", "known_error": "We have no test on magnets, and in our tests on 54 other crystals with direct gaps over 1.2 eV, it missed the refractive index measured below the gap by 3% on average."}, "notes": ["HSE06 can open a false gap in a magnetic chalcogenide, pnictide or intermetallic compound of V, Cr, Fe, Co or Ni that is really a metal, or make a real gap far too wide: in one of our tests three times the measured one.", "The onsets share the error of HSE06's gap. In our tests on 44 magnetic insulators of 3d metals, HSE06 missed the measured gap, mostly an edge of absorption, by 0.7 eV on average, and was usually too wide.", "The remaining notes are on the crystal's structure and ground state.", "r²SCAN can choose the wrong magnetic order, or give one to a crystal that really has none."], "caution": "Some of these results are doubtful; see the notes after them.", "values": {"refractive_index_at_long_wavelengths": 3.98, "electronic_permittivity": 15.9, "refractive_index_at_589_nm": 3.73, "refractive_index_at_589_nm_by_polarisation": {"at 48° from a": 3.42, "at 23° from b": 3.82, "at 19° from c": 4.08}, "birefringence_at_long_wavelengths": 0.624, "birefringence_at_589_nm": 0.658, "abbe_number": null, "onset_of_direct_absorption_at_1_per_μm_eV": 1.23, "onset_above_band_gap_eV": 0.36, "onset_of_direct_absorption_at_10_per_μm_eV": 1.27, "direct_absorption_at_589_nm_per_μm": 42, "efficiency_of_an_ideal_solar_cell_0.5_μm_thick_by_direct_absorption_percent": 20.3}, "structure": {"cell": {"a": 13.542, "b": 3.634, "c": 6.432, "beta": 117.19}, "sites": [["Ti", "2a", 0, 0, 0], ["Ti", "2a", 0.2479, 0, 0.287], ["V", "2a", 0.5045, 0, 0.573], ["Se", "2a", 0.135, 0, 0.8359], ["Se", "2a", 0.3688, 0, 0.7449], ["Se", "2a", 0.6159, 0, 0.32], ["Se", "2a", 0.885, 0, 0.2592]], "relaxed_in": "r²SCAN", "starting_structure": "a calculated one from the Materials Project"}, "ground_state": {"method": "r²SCAN", "program": "dft", "energy_above_hull_meV_per_atom": 28, "magnetic_order": "antiferromagnetic"}, "notes_on_the_results": {"notes": ["Every transition is moved up by 0.92 eV, which makes the least direct gap 1.23 eV, as in HSE06. The band gap in HSE06 is 0.87 eV, and without phonons nothing is absorbed between the two.", "The transition across r²SCAN's least direct gap is weak: its Kane energy 2|p|²/m is 0.02 eV, as a mean over polarisations. No transition at that point up to 3.0 eV higher has a mean Kane energy of 1 eV. But absorption is strong just above that gap, so the transition across the least direct gap doesn't describe the edge.", "Up to 8 eV, the mean ε₂, smoothed by 0.1 eV, has peaks of 20 at 1.4 eV, 15 at 2.1 eV and 9.8 at 4.6 eV.", "Light of 589 nm lies above the direct gap, so the index there is the real part of a complex one, which we haven't tested and which can change fast with the wavelength. The mean index doesn't rise from 656 nm to 486, where it is 4.03 and 2.59, so it has no Abbe number.", "Sunlight (AM1.5G) offers 52.1 mA/cm² above the band gap of 0.87 eV, of which a film 500 nm thick on a mirror, with no reflection at its front, absorbs 38.4 by direct transitions. With only the radiative loss of a perfect absorber with that gap, a film's efficiency would be 20.3%. With so indirect a gap a real film also absorbs with a phonon's help, as silicon does, and could be far more efficient. That is as uncertain as the absorption near the edge.", "The shift exceeds the gap that it corrects, so the strength of the absorption near the edge is uncertain. Where that absorption is strong, the index is uncertain too, even at long wavelengths. In a magnet one shift for all transitions is crude, and those within an ion's own shell, which colour many such crystals, are missing. Its magnetic order, with its orbitals, has less symmetry than the given structure, and so adds to any difference between polarisations. Domains, or warmth, would average that part out.", "The remaining notes are on the crystal's structure and ground state.", "The crystal lies 28 meV per atom above another structure of this formula, one from the Materials Project in space group C2/m.", "In its magnetic order, a distortion strains the crystal by up to 0.4% and shifts atoms by up to 0.02 Å, which is averaged out in the structure that is given.", "Calculated moments can open a gap as narrow as this crystal's in one that is really a metal, as r²SCAN's do in TaSe₂, though a real gap may also be wider."]}, "run_times": {"this_property": ["HSE06 single point with band energies, 2 runs (14 atoms, 36 k-points, bands at 11 k-points, spin-polarised): 1.8 to 1.9 min each on 16 vCPUs (AMD EPYC).", "PBEsol+U single point, 2 runs (14 atoms, 8 k-points, spin-polarised): 6 to 8 s each on 4 vCPUs (AMD EPYC).", "PBEsol+U search for the lowest filling of the orbitals (14 atoms, 8 k-points, spin-polarised, light settings): 58 s on 4 vCPUs (AMD EPYC).", "r²SCAN single point with independent-particle optics (14 atoms, 336 k-points, 186 bands, k·p interpolation between the k-points, spin-polarised): 5.8 min on 16 vCPUs (Intel Xeon).", "r²SCAN single point with independent-particle optics (14 atoms, 336 k-points, 1 k-point for the optics, 48 empty bands, spin-polarised): 4.1 min on 16 vCPUs (AMD EPYC).", "Together these used 3.7 vCPU-hours."]}}